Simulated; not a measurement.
{"material": "amorphous SiO₂/largely crystalline HfO₂ with an oxide layer of 50% Bi and 50% Ca", "family": "dipole layers between amorphous silica and largely crystalline hafnia", "design": {"dopant": "Ca", "codopant": "Bi", "share": 50}, "added_cations_1e14_per_cm2": {"Bi": 3.63, "Ca": 3.63}, "method": "Learned potentials made this structure. NEP89 quenched the two films, and PET-MAD relaxed them, and then, with every mass set to 25 u, melted the middle of the stack at 5000 K, held it at 3200 K for 4.5 ps, cooled it to 1400 K in 9 ps and then to 100 K, and relaxed it. r²SCAN at 500 eV (PAW, Γ point, dipole correction) then relaxed it for up to 12 steps, towards 0.12 eV/Å. Atoms tagged 0 stayed where the potentials put them, and those tagged 2 moved as one body. The undoped stacks' and crystalline oxides' values were calculated beforehand in the DFT code, with the same PAW files. A threshold shift is the vacuum step of a blank, which is the same stack with a layer of HfO₂, less this stack's.", "check_against_measurements": "This method missed its check: for six elements, differences between mean shifts were 0.32 V off, where 0.25 was allowed and predicting no change gives 0.44. That supports a large change's direction, and not its size. The other quantities are unchecked. No measured shift was compared for Bi. No measured shift was compared for Ca.", "limits": "There is no silicon channel, gate metal or fixed charge, and the layer was put at the interface by hand. The potentials have no explicit long-range electrostatics. PET-MAD's energies favour large dipoles more than r²SCAN's do, so it probably exaggerates differences between layers. The slab's free faces can set its gap. The melt's height is fixed by an assumed volume for each oxide, which the added thickness mostly repeats.", "note": "This is one small glass. Its step scatters from glass to glass by 0.6 to 1.2 V, depending on the layer, so only the mean of many is a prediction. A state's shares are as the DFT code divides it among the atoms, and another division would give other shares.", "zero_of_the_shifts": "The blank only adds HfO₂ to HfO₂, which should shift nothing, yet its vacuum step lies 0.26 ± 0.05 V from that of the stack with no layer, for an unknown cause. So the zero of these shifts is unsure by about that much, and those from the blank were mostly more negative than the measured ones.", "threshold_shift_of_all_cells_V": {"mean": -0.897, "standard_error": 0.081, "cells": 127, "mean_from_the_stack_with_no_layer": -0.626}, "r2SCAN": {"vacuum_step_hafnia_less_silica_eV": 0.083, "slab_gap_eV": 2.898, "highest_filled_state_shares": {"Si": 0.0, "O": 0.88, "Hf": 0.03, "Bi": 0.08, "Ca": 0.01}, "lowest_empty_state_shares": {"Si": 0.04, "O": 0.46, "Hf": 0.0, "Bi": 0.5, "Ca": 0.0}, "threshold_shift_V": -2.104, "largest_force_left_eV_per_angstrom": 0.075, "dopants": {"Bi": {"effective_coordination_number": 3.74, "oxygen_bond_angstrom": 2.195, "share_of_its_oxygens_on_Si": 0.65, "share_of_its_oxygens_on_Hf": 0.41}, "Ca": {"effective_coordination_number": 4.46, "oxygen_bond_angstrom": 2.278, "share_of_its_oxygens_on_Si": 0.78, "share_of_its_oxygens_on_Hf": 0.28}}, "Si_O_Si_bridges": 39, "oxygens_on_one_Si": 18, "O_O_bonds": 0}, "structure_from_the_learned_potentials": {"cell_angstrom": [10.5, 10.5, 29.0], "elements": "Si O O Si O O Si O O O O O O O O O O O Si Si O Si O O O O Si Si O O Si O O Si Si O Si O Si Si O O O O Si Si O O O O O O O Si Si O O O Si Si Si O O Si O O O Si O O O Si O Hf Hf O Hf O O O Hf O O Hf O O O O O O Hf Hf Hf O O O O Hf O Hf Hf O O Hf Hf O O Hf O Hf Hf O Hf O Hf O Hf O O O O O Hf O O Hf O O O Hf O O O O O O O O O O O Hf O Hf Bi O O Ca Bi O O O O Bi Ca O Ca O Bi Ca O O", "tags": "110110010111001001101111011001000100010100000111100100100011011010001010111222122112212221121211222211121221122221121111221122121121211221221112111111111111111111", "positions_angstrom": [[7.428, 7.944, 12.153], [3.322, 6.343, 9.941], [6.627, 9.704, 5.34], [5.256, 3.753, 12.831], [5.114, 2.12, 12.984], [6.718, 4.893, 7.534], [4.509, 2.993, 8.247], [5.895, 2.91, 9.113], [7.6, 8.615, 7.632], [0.402, 3.063, 13.108], [4.155, 4.386, 11.769], [9.806, 0.192, 12.383], [5.556, 5.339, 5.197], [1.045, 4.351, 5.858], [4.332, 9.873, 9.79], [8.348, 3.036, 8.197], [1.243, 9.675, 5.471], [7.566, 4.837, 10.015], [2.965, 5.506, 11.471], [0.204, 8.68, 6.247], [6.633, 8.368, 10.784], [5.286, 9.121, 13.977], [7.506, 9.839, 17.286], [0.742, 9.224, 10.585], [4.457, 6.346, 7.316], [5.093, 4.269, 14.354], [7.423, 0.918, 16.844], [7.862, 9.688, 6.417], [9.864, 2.401, 6.16], [6.797, 3.868, 12.286], [4.021, 10.445, 8.357], [7.293, 3.114, 5.749], [2.915, 6.08, 5.224], [0.171, 3.936, 11.746], [3.371, 5.82, 8.379], [4.822, 3.277, 6.668], [7.117, 3.914, 8.778], [10.266, 2.976, 10.509], [1.555, 5.878, 6.113], [7.766, 4.964, 11.628], [3.652, 4.265, 8.796], [3.831, 10.454, 5.236], [1.917, 5.953, 7.694], [3.85, 1.557, 8.446], [6.113, 4.17, 6.195], [1.415, 2.903, 14.427], [9.042, 8.198, 12.059], [0.437, 2.146, 15.479], [4.317, 9.544, 12.774], [1.891, 1.73, 6.089], [5.171, 9.845, 7.375], [2.129, 1.885, 10.463], [8.015, 0.734, 6.905], [0.844, 2.901, 6.594], [9.806, 9.485, 11.418], [9.223, 9.119, 5.739], [2.683, 10.059, 7.521], [0.941, 3.118, 8.207], [0.881, 2.216, 9.574], [0.108, 9.796, 9.166], [2.395, 0.167, 6.034], [0.263, 0.843, 8.89], [6.795, 8.774, 13.394], [8.362, 2.306, 6.726], [9.072, 9.667, 9.884], [4.749, 7.971, 5.317], [0.517, 7.113, 5.856], [4.431, 6.442, 5.702], [9.33, 4.833, 12.008], [0.293, 8.938, 7.854], [1.494, 4.806, 11.376], [5.069, 9.499, 5.776], [2.45, 0.167, 16.553], [5.7, 2.092, 19.466], [0.58, 0.646, 16.886], [3.641, 9.138, 21.984], [4.758, 7.389, 22.273], [6.123, 0.386, 23.745], [2.149, 7.114, 19.366], [3.639, 5.643, 21.984], [4.756, 0.388, 22.27], [7.644, 5.752, 15.935], [10.214, 10.016, 15.377], [7.422, 9.132, 23.373], [3.641, 2.14, 21.982], [0.393, 5.679, 17.533], [8.891, 5.635, 21.984], [6.167, 2.132, 21.786], [8.566, 0.382, 23.795], [10.081, 3.822, 20.201], [0.398, 5.64, 19.562], [2.173, 9.136, 23.377], [3.73, 5.69, 19.136], [3.317, 3.89, 23.796], [10.431, 6.836, 15.153], [7.448, 3.342, 19.492], [8.566, 3.881, 23.794], [4.756, 3.891, 22.27], [8.571, 7.384, 23.801], [7.418, 2.132, 23.371], [5.605, 8.984, 19.602], [2.222, 0.155, 19.827], [7.299, 1.332, 15.287], [2.17, 2.139, 23.372], [3.717, 9.164, 16.293], [0.874, 3.889, 23.746], [8.893, 9.132, 21.984], [1.285, 8.936, 19.722], [2.191, 7.957, 15.718], [10.01, 7.384, 22.276], [10.006, 3.884, 22.271], [0.922, 9.127, 21.793], [7.421, 5.633, 23.373], [0.641, 2.039, 18.454], [8.632, 9.643, 18.993], [3.322, 7.391, 23.803], [2.162, 2.172, 19.728], [10.221, 7.549, 20.173], [4.978, 0.316, 20.2], [4.754, 7.282, 20.21], [6.169, 9.13, 21.789], [6.129, 7.384, 23.747], [1.673, 5.953, 16.081], [3.358, 5.766, 17.15], [6.124, 3.887, 23.745], [2.17, 5.639, 23.376], [5.725, 5.687, 18.298], [0.917, 2.132, 21.788], [0.095, 9.456, 18.129], [9.154, 2.141, 19.436], [6.168, 5.634, 21.788], [8.729, 5.725, 18.943], [0.919, 5.633, 21.791], [4.998, 4.073, 20.178], [2.173, 4.413, 19.57], [3.317, 0.39, 23.795], [8.89, 2.131, 21.981], [4.53, 8.791, 17.966], [0.879, 7.383, 23.752], [0.875, 0.388, 23.746], [8.92, 1.397, 17.483], [6.952, 5.284, 19.719], [7.405, 8.18, 19.451], [10.007, 0.383, 22.271], [6.934, 9.814, 9.285], [1.831, 4.372, 14.937], [2.694, 1.99, 14.054], [4.173, 8.124, 11.14], [0.677, 8.538, 14.269], [7.528, 0.706, 19.643], [3.032, 6.73, 12.452], [5.012, 10.319, 15.104], [6.157, 1.681, 17.535], [8.875, 6.867, 16.969], [3.372, 1.039, 12.011], [4.844, 7.91, 14.969], [5.475, 5.875, 15.953], [9.931, 0.35, 20.196], [4.796, 2.069, 15.164], [9.216, 1.333, 14.14], [7.205, 6.36, 12.242], [3.805, 2.261, 18.76]]}, "structure_after_r2SCAN": {"cell_angstrom": [10.5, 10.5, 29.0], "elements": "Si O O Si O O Si O O O O O O O O O O O Si Si O Si O O O O Si Si O O Si O O Si Si O Si O Si Si O O O O Si Si O O O O O O O Si Si O O O Si Si Si O O Si O O O Si O O O Si O Hf Hf O Hf O O O Hf O O Hf O O O O O O Hf Hf Hf O O O O Hf O Hf Hf O O Hf Hf O O Hf O Hf Hf O Hf O Hf O Hf O O O O O Hf O O Hf O O O Hf O O O O O O O O O O O Hf O Hf Bi O O Ca Bi O O O O Bi Ca O Ca O Bi Ca O O", "tags": "110110010111001001101111011001000100010100000111100100100011011010001010111222122112212221121211222211121221122221121111221122121121211221221112111111111111111111", "positions_angstrom": [[7.42, 7.948, 12.141], [3.353, 6.352, 9.928], [6.627, 9.704, 5.34], [5.345, 3.747, 12.786], [5.181, 2.126, 12.938], [6.718, 4.893, 7.534], [4.509, 2.993, 8.247], [5.895, 2.912, 9.108], [7.6, 8.615, 7.632], [0.41, 3.122, 13.095], [4.26, 4.389, 11.706], [9.808, 0.237, 12.386], [5.556, 5.339, 5.197], [1.045, 4.351, 5.858], [4.37, 9.843, 9.766], [8.348, 3.036, 8.197], [1.243, 9.675, 5.471], [7.576, 4.862, 9.988], [3.038, 5.481, 11.457], [0.204, 8.68, 6.247], [6.617, 8.357, 10.768], [5.264, 9.149, 13.978], [7.578, 9.952, 17.162], [0.731, 9.233, 10.582], [4.457, 6.346, 7.316], [5.19, 4.303, 14.287], [7.417, 1.037, 16.806], [7.862, 9.688, 6.417], [9.864, 2.401, 6.16], [6.898, 3.845, 12.248], [4.021, 10.445, 8.357], [7.293, 3.114, 5.749], [2.915, 6.08, 5.224], [0.22, 3.958, 11.714], [3.371, 5.82, 8.379], [4.822, 3.277, 6.668], [7.117, 3.914, 8.778], [10.296, 2.963, 10.507], [1.555, 5.878, 6.113], [7.822, 4.982, 11.598], [3.652, 4.265, 8.796], [3.831, 10.454, 5.236], [1.917, 5.953, 7.694], [3.85, 1.557, 8.446], [6.113, 4.17, 6.195], [1.443, 2.998, 14.416], [9.024, 8.237, 12.03], [0.464, 2.252, 15.471], [4.293, 9.577, 12.774], [1.891, 1.73, 6.089], [5.171, 9.845, 7.375], [2.156, 1.859, 10.44], [8.015, 0.734, 6.905], [0.844, 2.901, 6.594], [9.801, 9.526, 11.424], [9.223, 9.119, 5.739], [2.683, 10.059, 7.521], [0.941, 3.118, 8.207], [0.901, 2.204, 9.569], [0.102, 9.805, 9.167], [2.395, 0.167, 6.034], [0.291, 0.84, 8.858], [6.763, 8.775, 13.368], [8.362, 2.306, 6.726], [9.068, 9.739, 9.886], [4.749, 7.971, 5.317], [0.517, 7.113, 5.856], [4.431, 6.442, 5.702], [9.401, 4.901, 11.916], [0.293, 8.938, 7.854], [1.574, 4.772, 11.326], [5.069, 9.499, 5.776], [2.418, 0.238, 16.505], [5.614, 2.153, 19.426], [0.572, 0.753, 16.889], [3.525, 9.213, 21.957], [4.642, 7.464, 22.246], [6.007, 0.461, 23.718], [2.058, 7.197, 19.353], [3.523, 5.718, 21.958], [4.64, 0.463, 22.243], [7.594, 5.728, 15.915], [10.172, 10.167, 15.357], [7.306, 9.207, 23.347], [3.525, 2.215, 21.956], [0.304, 5.734, 17.513], [8.775, 5.71, 21.958], [6.051, 2.207, 21.76], [8.45, 0.457, 23.769], [9.982, 3.9, 20.171], [0.295, 5.715, 19.544], [2.057, 9.211, 23.351], [3.637, 5.764, 19.121], [3.201, 3.965, 23.77], [10.372, 6.956, 15.148], [7.352, 3.401, 19.462], [8.45, 3.956, 23.768], [4.64, 3.966, 22.244], [8.454, 7.459, 23.775], [7.302, 2.206, 23.344], [5.519, 9.064, 19.62], [2.133, 0.236, 19.816], [7.258, 1.482, 15.241], [2.054, 2.213, 23.346], [3.688, 9.244, 16.28], [0.758, 3.964, 23.72], [8.776, 9.207, 21.957], [1.196, 9.02, 19.709], [2.15, 8.038, 15.738], [9.894, 7.459, 22.249], [9.89, 3.958, 22.244], [0.805, 9.202, 21.767], [7.305, 5.708, 23.347], [0.588, 2.118, 18.452], [8.572, 9.694, 18.932], [3.206, 7.466, 23.777], [2.106, 2.257, 19.735], [10.105, 7.646, 20.125], [4.879, 0.406, 20.175], [4.665, 7.352, 20.181], [6.053, 9.205, 21.763], [6.013, 7.459, 23.72], [1.593, 6.033, 16.081], [3.266, 5.846, 17.141], [6.008, 3.962, 23.718], [2.054, 5.714, 23.35], [5.643, 5.747, 18.271], [0.801, 2.207, 21.762], [0.047, 9.562, 18.09], [9.079, 2.223, 19.402], [6.052, 5.709, 21.762], [8.625, 5.779, 18.916], [0.802, 5.707, 21.764], [4.898, 4.144, 20.148], [2.078, 4.495, 19.557], [3.2, 0.465, 23.768], [8.774, 2.206, 21.954], [4.479, 8.894, 17.954], [0.763, 7.458, 23.725], [0.759, 0.463, 23.719], [8.869, 1.6, 17.419], [6.846, 5.337, 19.705], [7.298, 8.267, 19.36], [9.89, 0.458, 22.245], [6.914, 9.809, 9.296], [1.812, 4.49, 14.894], [2.715, 2.108, 14.017], [4.157, 8.134, 11.168], [0.645, 8.662, 14.312], [7.438, 0.752, 19.539], [3.095, 6.695, 12.447], [5.033, 10.358, 15.094], [6.095, 1.733, 17.473], [8.776, 6.881, 16.963], [3.36, 1.099, 12.09], [4.803, 7.945, 14.958], [5.416, 5.891, 15.937], [9.825, 0.415, 20.16], [4.935, 2.119, 15.167], [9.23, 1.475, 14.128], [7.236, 6.361, 12.222], [3.723, 2.342, 18.713]]}, "run_times": ["melt and quench of 2 cells with the learned potential PET-MAD, 64 runs (162 atoms): 3,067 to 6,773 s each on 4 vCPUs (AMD EPYC, Intel Xeon).", "r²SCAN relaxation, 128 runs (162 atoms): 112 to 903 s each on 16 vCPUs (AMD EPYC, Intel Xeon).", "HSE06 single point, 4 runs (162 atoms): 463 to 796 s each on 16 vCPUs (AMD EPYC)."]}